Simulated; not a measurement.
{"material": "amorphous Hf₃₁Y₂₆Al₂₄La₁₉ oxide", "family": "amorphous high-κ oxides", "design": {"base": "Hf", "second": "La", "second_percent": 19, "third": "Al", "third_percent": 24, "fourth": "Y", "fourth_percent": 26, "nitrogen": 0}, "nominal_atomic_percent": {"Al": 9.04, "Hf": 11.68, "La": 7.16, "O": 62.34, "Y": 9.79}, "method": "One cell of this glass, which learned potentials quenched from the melt and DFT then relaxed. One cell's values scatter about the glass's. Springs kept the hot anions from pairing. So fast a quench leaves more disorder than a real glass has, and the composition may really crystallise or unmix. VASP then calculated the cells in r²SCAN+rVV10 at one k-point, without spin. A cell counts as relaxed if no force is over 0.15 eV/Å. A learned potential proposes how the ions follow a strain or a field, and directions in which it slides are pinned. That can leave one cell's modulus a fifth too high. The moduli are Voigt's averages, an upper bound. Neighbours are counted within 1.32 times the cation's usual distance to its three nearest anions, and their means are over the cations. The mean bond length averages each kind of bond's median. The formation energy is from the elements' crystals and molecules, whose runs had their own cutoff and k-meshes, with no correction. The electrons' responses are plain r²SCAN's. The spectrum is of independent electrons on a finer mesh, with the empty bands raised by HSE06's shift. Tauc's line is fitted where α is 30,000 to 200,000 per cm, and no gap is given where it ends well below the cells' lowest transitions. The index is at 633 nm, from ε∞ in a finite field, with that spectrum's dispersion.", "check_against_measurements": {"summary": "Against measurements on dense films and bulk glasses of oxides and oxynitrides, this method's mean error, and its root-mean-square error in a change, were: density 1% low and 5% (45 cases); Young's modulus 18% low and 21% (29 cases); index 1% high and 3% (34 cases); dielectric constant κ 3% low and 37% (76 cases); Tauc gap 13% low and 23% (31 cases, and 1 with no value). Over amorphous materials of all sorts, they were 1% high and 2% for 50 bond lengths, and 1% high and 13% for 53 coordination numbers. No formation energy or thermal conductivity was compared.", "properties": {"density": {"bar": "met", "least_change_taken_as_resolved": "12%"}, "Young's modulus": {"bar": "missed, with an error in a change of 21% (23% among films), against a bar of 11% and 64% for predicting no change", "least_change_taken_as_resolved": "26%"}, "refractive index": {"bar": "missed, with an error in a change of 4.1% among films, against a bar of 3.5% and 19% for predicting no change", "least_change_taken_as_resolved": "7%"}, "dielectric constant κ": {"bar": "missed, with an error in a change of 37% (45% among films), against a bar of 15% and 90% for predicting no change", "least_change_taken_as_resolved": "57%"}, "Tauc gap": {"bar": "missed, with an error in a change of 23%, against a bar of 9% and 39% for predicting no change", "least_change_taken_as_resolved": "26%"}, "mean bond length": {"bar": "missed, with an error in a change of 2.7% among films, against a bar of 2% and 22% for predicting no change", "least_change_taken_as_resolved": "4%"}, "mean coordination number": {"bar": "missed, with an error in a change of 13% (15% among films), against a bar of 10% and 69% for predicting no change", "least_change_taken_as_resolved": "17%"}}}, "atoms_in_the_cell": {"Al": 9, "Hf": 12, "La": 7, "O": 63, "Y": 10}, "density_g_per_cm3": 6.446, "youngs_modulus_gpa": 117.782, "mean_coordination": 6.158, "mean_bond_length_angstrom": 2.191, "formation_energy_ev_per_atom": -3.659, "bulk_modulus_gpa": 100.781, "shear_modulus_gpa": 45.12, "failures": [], "structure_from_the_learned_potential": {"cubic_cell_side_angstrom": 11.089, "positions_angstrom": {"Al": [[4.815, 3.268, 8.276], [0.1, 7.705, 0.092], [3.942, 1.848, 3.558], [6.321, 3.625, 10.491], [2.542, 7.224, 4.414], [1.069, 2.782, 5.001], [8.619, 8.126, 9.925], [7.185, 4.31, 7.271], [1.778, 0.413, 1.787]], "Hf": [[7.797, 9.377, 3.773], [3.103, 2.584, 0.576], [7.595, 8.567, 7.295], [0.977, 10.875, 9.923], [0.543, 9.123, 3.333], [10.852, 8.263, 6.355], [3.989, 9.782, 3.297], [9.846, 6.014, 8.509], [5.757, 6.606, 10.035], [6.341, 9.528, 0.262], [6.462, 3.799, 4.698], [3.215, 8.479, 0.277]], "La": [[9.57, 4.596, 5.342], [2.029, 10.845, 6.113], [5.896, 0.447, 5.997], [10.38, 2.55, 0.379], [0.727, 2.798, 8.121], [7.024, 1.552, 2.106], [8.332, 5.964, 1.64]], "O": [[1.707, 7.097, 10.999], [5.139, 8.669, 9.863], [0.36, 1.505, 5.943], [7.785, 4.03, 3.237], [5.774, 8.029, 6.831], [2.11, 9.444, 1.787], [5.677, 2.042, 4.111], [9.552, 8.235, 8.177], [9.693, 9.824, 3.169], [5.781, 9.471, 4.284], [10.281, 6.32, 6.598], [1.892, 0.723, 8.364], [7.798, 2.998, 6.085], [0.926, 0.094, 3.338], [5.342, 3.796, 6.593], [0.325, 0.307, 0.694], [7.331, 7.695, 0.183], [8.874, 4.404, 7.972], [2.658, 4.62, 0.924], [8.5, 8.539, 5.562], [3.11, 3.747, 8.008], [2.374, 5.584, 3.657], [9.235, 1.246, 1.958], [9.755, 6.853, 10.491], [7.861, 0.268, 4.419], [1.459, 8.661, 7.214], [4.616, 3.049, 10.241], [7.407, 10.22, 1.859], [5.035, 5.101, 4.229], [10.858, 3.135, 3.88], [8.243, 9.852, 10.277], [4.387, 6.824, 0.476], [2.663, 0.656, 10.996], [4.418, 3.05, 2.116], [3.905, 0.293, 4.702], [2.753, 2.77, 4.527], [10.256, 1.085, 9.494], [4.115, 10.322, 7.326], [7.512, 7.092, 8.853], [7.411, 7.39, 3.264], [6.031, 0.252, 10.591], [5.58, 1.622, 8.192], [1.016, 4.133, 6.106], [4.108, 6.322, 8.929], [10.297, 4.726, 1.367], [6.374, 5.1, 0.355], [2.623, 9.477, 9.736], [1.531, 3.081, 10.292], [7.402, 10.489, 7.612], [7.637, 2.535, 10.863], [10.91, 9.252, 10.38], [3.52, 0.624, 2.32], [0.614, 7.457, 4.553], [10.694, 8.1, 1.721], [10.946, 9.948, 5.327], [7.274, 5.506, 5.881], [0.454, 5.209, 8.923], [1.493, 2.317, 1.815], [6.279, 4.376, 8.854], [4.047, 7.563, 3.327], [4.703, 9.451, 1.384], [3.407, 6.823, 5.928], [2.437, 9.095, 4.418]], "Y": [[3.672, 8.191, 7.74], [7.764, 0.776, 9.274], [4.225, 5.448, 2.203], [2.402, 5.206, 9.885], [1.029, 4.412, 2.447], [3.275, 4.618, 5.88], [9.619, 10.209, 1.01], [10.047, 0.772, 4.197], [5.748, 7.116, 4.848], [4.145, 0.193, 9.264]]}}, "structure_relaxed_by_dft": {"cubic_cell_side_angstrom": 11.061, "positions_angstrom": {"Al": [[4.799, 3.265, 8.256], [0.096, 7.667, 0.096], [3.938, 1.842, 3.551], [6.301, 3.615, 10.478], [2.537, 7.214, 4.401], [1.064, 2.771, 4.983], [8.609, 8.1, 9.896], [7.177, 4.297, 7.269], [1.776, 0.398, 1.776]], "Hf": [[7.768, 9.354, 3.76], [3.101, 2.562, 0.591], [7.588, 8.556, 7.281], [0.965, 10.836, 9.891], [0.535, 9.101, 3.318], [10.804, 8.243, 6.323], [3.974, 9.757, 3.279], [9.836, 5.998, 8.478], [5.749, 6.571, 9.998], [6.322, 9.502, 0.243], [6.447, 3.799, 4.703], [3.215, 8.456, 0.268]], "La": [[9.551, 4.558, 5.317], [2.012, 10.823, 6.084], [5.884, 0.439, 5.984], [10.355, 2.536, 0.398], [0.734, 2.795, 8.105], [6.995, 1.541, 2.101], [8.313, 5.95, 1.651]], "O": [[1.707, 7.076, 10.988], [5.107, 8.64, 9.842], [0.344, 1.51, 5.938], [7.775, 4.033, 3.24], [5.761, 8.043, 6.827], [2.103, 9.427, 1.78], [5.664, 2.046, 4.104], [9.543, 8.208, 8.149], [9.66, 9.799, 3.156], [5.759, 9.452, 4.276], [10.253, 6.291, 6.562], [1.889, 0.72, 8.341], [7.79, 2.985, 6.081], [0.932, 0.095, 3.335], [5.333, 3.791, 6.585], [0.323, 0.29, 0.694], [7.322, 7.675, 0.179], [8.859, 4.377, 7.988], [2.67, 4.597, 0.944], [8.496, 8.527, 5.548], [3.092, 3.71, 7.977], [2.382, 5.571, 3.664], [9.21, 1.233, 1.96], [9.737, 6.817, 10.456], [7.828, 0.269, 4.406], [1.434, 8.663, 7.194], [4.594, 3.045, 10.209], [7.379, 10.182, 1.853], [5.016, 5.093, 4.237], [10.828, 3.113, 3.857], [8.213, 9.822, 10.228], [4.373, 6.796, 0.456], [2.644, 0.641, 10.964], [4.439, 3.039, 2.113], [3.884, 0.299, 4.671], [2.744, 2.766, 4.507], [10.22, 1.074, 9.479], [4.103, 10.313, 7.301], [7.491, 7.081, 8.826], [7.387, 7.37, 3.262], [6.02, 0.267, 10.575], [5.59, 1.631, 8.172], [1.0, 4.134, 6.072], [4.102, 6.29, 8.889], [10.285, 4.727, 1.37], [6.342, 5.086, 0.372], [2.614, 9.449, 9.7], [1.535, 3.071, 10.286], [7.403, 10.483, 7.58], [7.626, 2.537, 10.851], [10.871, 9.212, 10.352], [3.523, 0.636, 2.288], [0.606, 7.431, 4.528], [10.653, 8.073, 1.717], [10.91, 9.929, 5.299], [7.25, 5.503, 5.891], [0.473, 5.198, 8.89], [1.487, 2.301, 1.813], [6.263, 4.381, 8.848], [4.03, 7.554, 3.299], [4.69, 9.43, 1.374], [3.403, 6.825, 5.914], [2.427, 9.07, 4.406]], "Y": [[3.653, 8.182, 7.736], [7.762, 0.789, 9.238], [4.249, 5.44, 2.193], [2.41, 5.182, 9.88], [1.046, 4.407, 2.448], [3.256, 4.624, 5.863], [9.58, 10.181, 1.003], [10.009, 0.769, 4.194], [5.725, 7.109, 4.858], [4.127, 0.214, 9.236]]}}, "run_times": ["melt and quench on the learned potential PET-MAD-S 1.6 (with VASP's single points, to correct its pressure), 6 runs (98 to 101 atoms): 7,845 to 11,096 s each on 4 vCPUs (AMD EPYC, Intel Xeon).", "r²SCAN+rVV10 relaxation in VASP, 6 runs (98 to 101 atoms): 435 to 1,656 s each on 16 vCPUs (AMD EPYC, Intel Xeon).", "r²SCAN response to a field in VASP, 4 runs (98 to 101 atoms): 2,580 to 3,026 s each on 16 vCPUs (AMD EPYC).", "r²SCAN+rVV10 force constants in VASP, 4 runs (98 to 101 atoms): 740 to 1,768 s each on 16 vCPUs (AMD EPYC, Intel Xeon).", "r²SCAN+rVV10 elastic constants in VASP, 6 runs (98 to 101 atoms): 990 to 2,088 s each on 16 vCPUs (AMD EPYC, Intel Xeon).", "HSE06 levels in VASP, 4 runs (98 to 101 atoms): 314 to 456 s each on 16 vCPUs (AMD EPYC, Intel Xeon).", "r²SCAN optical spectrum in VASP, 4 runs (98 to 101 atoms): 1,057 to 1,265 s each on 16 vCPUs (AMD EPYC, Intel Xeon)."]}